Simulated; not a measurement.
{"formula": "ZrCr2", "space_group": "I4_1/amd", "property": "relaxed structure and ground state", "method": {"name": "HSEsol", "program": "dft", "in_general": "The crystal is relaxed with density functional theory in a plane-wave PAW code, using HSEsol, a hybrid of PBEsol with a quarter of exact exchange at short range, with spin. DFT starts from a learned potential's guess (PET-MAD or PET-OMat) where that lies near the starting structure, and from the starting structure too where the guess goes far. A few collinear magnetic orders are tried wherever a moment survives, and the relaxation keeps the starting symmetry unless such an order lowers it. All this is at 0 K, for perfectly ordered crystals, without zero-point energy, spin–orbit coupling, a Hubbard U or long-range dispersion forces. Here r²SCAN relaxes each crystal first and searches its magnetic orders. HSEsol then relaxes it again on a coarser k-mesh, and its energy is corrected to the usual mesh by the change that r²SCAN shows between the two. In HSE06, where we tested it, that leaves an error of about 2 meV per atom in an insulator, and up to 20 in a metal. Where both functionals give a crystal no moments and a gap of over 0.15 eV, and r²SCAN shows that the coarser mesh displaces its structure, that is corrected in the same way.", "caveats": ["In a magnetic alloy or element, HSEsol has several states of the d orbitals, and one of lower symmetry may lie below this one. In our tests in HSE06 one did in four of eight such metals, by 0.04 to 0.21 eV per atom.", "HSEsol keeps HSE06's screening length, which HSE06's authors chose partly by its agreement with 13 solids' measured band gaps."]}, "notes": ["In a magnetic alloy or element, HSEsol has several states of the d orbitals, and one of lower symmetry may lie below this one. In our tests in HSE06 one did in four of eight such metals, by 0.04 to 0.21 eV per atom.", "HSEsol began from r²SCAN's result, and ran on a coarser k-mesh. Its energy is corrected to the usual mesh by the change that r²SCAN shows between the two, which in a metal leaves it uncertain by 5 to 20 meV per atom."], "values": {"volume_Å3_per_atom": 17.32, "density_g_per_cm3": 6.24, "formation_energy_eV_per_atom": 0.166, "band_gap_eV": 0.0, "magnetic_order": "antiferromagnetic", "net_spin_moment_μB_per_formula_unit": 0.0, "largest_atomic_spin_moment_μB": 3.29}, "structure": {"origin_choice": 2, "cell": {"a": 5.446, "c": 7.006}, "sites": [["Zr", "4a", 0, 0.75, 0.125], ["Cr", "8d", 0, 0, 0.5]], "relaxed_in": "HSEsol", "starting_structure": "a measured one from the Crystallography Open Database", "before_relaxation": {"space_group": "Fd-3m", "origin_choice": 2, "cell": {"a": 7.215}, "sites": [["Zr", "8a", 0.125, 0.125, 0.125], ["Cr", "16d", 0.5, 0.5, 0.5]]}}, "measured": ["Measured at an unlisted temperature, in space group Fd-3m: a = 7.215 Å (Doklady Akademii Nauk SSSR 161, 1378, 1965; COD 1524738). The relaxed volume is 10.7% larger. The relaxed crystal is less symmetric than the measured one: its cell's shape differs by strains of up to 6.3%."], "notes_on_the_results": {"notes": ["Relaxed ZrCr₂: space group I4_1/amd, 6 atoms in the primitive cell, 17.32 Å³ per atom, 6.24 g/cm³", "The crystal began in space group Fd-3m with 6 atoms in the primitive cell, and lost some of that symmetry.", "Neighbours: Zr has 12 Cr (4 at 2.96 and 8 at 3.17 Å) and 4 Zr at 3.24 Å. Cr has 6 Cr (4 at 2.60 and 2 at 2.72 Å) and 6 Zr (2 at 2.96 and 4 at 3.17 Å) [icosahedron].", "Formation energy: 0.166 eV per atom, from ω-Zr (space group P6/mmm; HSEsol puts this form 12 meV per atom lower than hcp Zr) and antiferromagnetic bcc Cr (space group Im-3m).", "Magnetism: antiferromagnetic, with no net moment. Spins are opposed in all of the Cr–Cr pairs at 2.60 Å and in none at 2.72 Å. The spins form alternating (001) layers, 1.8 Å apart. The moments within atomic spheres, whose radii are about 0.4 of each atom's shortest bond and so grow with it, are Cr ±3.29 μB. This order is the lowest that a search in r²SCAN found from 17 collinear starts. In r²SCAN itself, the best order with opposed spins lies 90 meV per Cr below parallel spins.", "r²SCAN had relaxed the crystal to 16.70 Å³ per atom.", "Band gap (HSEsol): none, so it is a metal."]}, "run_times": {"this_calculation": ["r²SCAN single point, 19 runs: from 5 s (6 atoms, 432 k-points, light settings) to 96 s (12 atoms, 256 k-points, spin-polarised, light settings) on 4 vCPUs (Intel Xeon), summing to 7.9 min.", "r²SCAN single point, 4 runs (spin-polarised): from 8 s (6 atoms, 10×10×10 k-mesh) to 21 s (12 atoms, 490 k-points) on 16 vCPUs, summing to 61 s.", "r²SCAN relaxation (6 atoms, 432 k-points, 5 steps): 7 s on 4 vCPUs (Intel Xeon).", "r²SCAN relaxation, 4 runs (spin-polarised): from 9 s (6 atoms, 7×7×7 k-mesh, 7 steps) to 84 s (12 atoms, 216 k-points, 9 steps) on 16 vCPUs, summing to 2.0 min.", "r²SCAN single point, 8 runs (spin-polarised, light settings): from 11 s (6 atoms, 7×7×7 k-mesh) to 7.4 min (12 atoms, 256 k-points) on 4 vCPUs (Intel Xeon), summing to 12 min.", "HSEsol single point, 2 runs (6 atoms, 5×5×5 k-mesh, spin-polarised): 45 s to 2.8 min each on 16 vCPUs (AMD EPYC).", "HSEsol relaxation (6 atoms, 5×5×5 k-mesh, spin-polarised, 5 steps): 10 min on 16 vCPUs (Intel Xeon).", "Together these used 5.9 vCPU-hours."]}}